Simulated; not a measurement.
{"formula": "Sr6Sc2Al4O15", "space_group": "C2", "property": "second-order optical susceptibility", "method": {"name": "r²SCAN perturbation theory to third order, for the electrons at low frequency with the ions held", "program": "The DFT code, with our own scripts for the figures over directions", "known_error": "In our tests on 17 crystals with gaps over 1.5 eV in r²SCAN, a main entry was typically 15% from the one measured with infrared light and at worst 3 times it, in NaNO₂, and small entries were far rougher."}, "notes": ["The response has local fields but no excitons, and keeps r²SCAN's own gap, which is about 4.8 eV on its k-mesh, though a mesh can miss the band edges.", "d is half of χ⁽²⁾, in Voigt's notation with x along a, y along b and z normal to both. Symmetry, and Kleinman's at low frequency, gives the entries that aren't listed, and all change sign in the inverted crystal.", "A powder's d is Kurtz and Perry's root mean square over orientations, which ignores phase matching. The largest d is a size, without its sign.", "Miller's ratio is the powder's d over the cube of the mean linear susceptibility.", "The remaining notes are on the crystal's structure and ground state.", "The gap in r²SCAN is typically 20 to 30% too narrow, by our tests."], "structure": {"cell": {"a": 17.215, "b": 5.626, "c": 7.559, "beta": 91.33}, "sites": [["Sr", "2a", 0, 0, 0], ["Sr", "2b", 0, 0.9401, 0.5], ["Sr", "4c", 0.1621, 0.5464, 0.9722], ["Sr", "4c", 0.1736, 0.5268, 0.4983], ["Sc", "4c", 0.1583, 0.0263, 0.2489], ["Al", "4c", 0.0153, 0.5007, 0.2283], ["Al", "4c", 0.1923, 0.0352, 0.7552], ["O", "2a", 0, 0.4846, 0], ["O", "4c", 0.0549, 0.2225, 0.2779], ["O", "4c", 0.0707, 0.6064, 0.6894], ["O", "4c", 0.0874, 0.7222, 0.2537], ["O", "4c", 0.1401, 0.03, 0.9535], ["O", "4c", 0.1616, 0.0296, 0.5303], ["O", "4c", 0.2383, 0.3012, 0.2278], ["O", "4c", 0.2472, 0.3006, 0.7664]], "relaxed_in": "r²SCAN", "starting_structure": "a guess, made by putting other elements into another crystal's structure, and relaxing or resizing it with learned potentials"}, "values": {"powder_d_pm_per_V": 0.34, "largest_d_with_pump_and_harmonic_polarised_alike_pm_per_V": 0.7, "light_polarised_for_that_d": "along b", "d_pm_per_V": {"d22": -0.7, "d14": -0.17, "d23": 0.16, "d16": -0.07}, "refractive_indices_for_light_polarised": {"at θ = 22° from z and φ = 0° from x": 1.834, "along b": 1.834, "at θ = 68° from z and φ = 180° from x": 1.847}, "miller_ratio_pm_per_V": 0.025}, "ground_state": {"method": "r²SCAN", "program": "dft", "energy_above_hull_meV_per_atom": 0, "magnetic_order": "none"}, "run_times": {"this_property": ["r²SCAN DFPT Raman tensors and χ⁽²⁾ with their ground state (27 atoms, 18 k-points, 48-point k-mesh for the density and further k-points of its own for the field's response): 95 s on 16 vCPUs (Intel Xeon)."]}}